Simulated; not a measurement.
{"formula": "C22H14O", "space_group": "P-1", "property": "effective masses", "method": {"name": "r²SCAN+rVV10 without spin–orbit coupling or phonons, as the bare bands' conductivity masses, averaged over each edge's carriers at 300 K", "program": "The DFT code and BoltzTraP2 26.3.1"}, "notes": ["A carrier's mass is the harmonic mean over directions.", "The distance to the next band is the least at one k-point, among the states within 0.1 eV of the edge.", "Values are capped at 50 mₑ. A heavier mass is only rough, and the interpolation's noise can make it far too light.", "Coordinates of k are in the reciprocal axes of the conventional cell.", "The remaining notes are on the crystal's structure and ground state.", "In a crystal of molecules, the gap in r²SCAN+rVV10 was typically 35 to 45% narrower than by G₀W₀ in our tests."], "caution": "Some of these results are doubtful; see the notes after them.", "structure": {"cell": {"a": 8.908, "b": 10.048, "c": 10.231, "alpha": 102.53, "beta": 109.86, "gamma": 114.15}, "sites": [["C", "2i", 0.0099, 0.3991, 0.3423], ["C", "2i", -0.0001, 0.8711, 0.6156], ["C", "2i", 0.0147, 0.5331, 0.3172], ["C", "2i", 0.1484, 0.4679, 0.7314], ["C", "2i", 0.1379, 0.8848, 0.1569], ["C", "2i", 0.1702, 0.2608, 0.4167], ["C", "2i", 0.1608, 0.8664, 0.6633], ["C", "2i", 0.1743, 0.3926, 0.3968], ["C", "2i", 0.1628, 0.733, 0.6864], ["C", "2i", 0.1707, 0.9179, 0.0407], ["C", "2i", 0.284, 0.4911, 0.1277], ["C", "2i", 0.2812, 0.974, 0.3075], ["C", "2i", 0.3214, 0.5955, 0.7603], ["C", "2i", 0.3305, 0.7295, 0.7389], ["C", "2i", 0.345, 0.0414, 0.0758], ["C", "2i", 0.3481, 0.3899, 0.7969], ["C", "2i", 0.3596, 0.3977, 0.1586], ["C", "2i", 0.3917, 0.642, 0.1335], ["C", "2i", 0.4206, 0.2962, 0.8287], ["C", "2i", 0.4555, 0.0979, 0.3425], ["C", "2i", 0.4522, 0.5421, 0.8025], ["C", "2i", 0.4886, 0.1344, 0.227], ["H", "2i", 0.0031, 0.9763, 0.6027], ["H", "2i", 0.0018, 0.7905, 0.1311], ["H", "2i", 0.061, 0.8485, 0.9225], ["H", "2i", 0.1438, 0.6331, 0.3378], ["H", "2i", 0.1383, 0.4461, 0.0984], ["H", "2i", 0.2974, 0.2576, 0.4571], ["H", "2i", 0.2906, 0.9664, 0.6849], ["H", "2i", 0.2558, 0.9488, 0.3984], ["H", "2i", 0.3049, 0.4945, 0.4217], ["H", "2i", 0.2741, 0.2808, 0.1532], ["H", "2i", 0.3283, 0.7114, 0.1071], ["H", "2i", 0.3342, 0.1814, 0.826], ["H", "2i", 0.371, 0.0671, -0.0146], ["H", "2i", 0.4341, 0.8312, 0.5396], ["O", "2i", 0.1652, 0.3445, 0.7549]], "relaxed_in": "r²SCAN+rVV10", "starting_structure": "a measured one from the Crystallography Open Database"}, "values": {"electron_mass_mₑ": 5.3, "electron_masses_by_direction_mₑ": {"at 23° from a": 2.5, "at 5° from c": 6.9, "at 4° from the normal to the ac plane": "over 50"}, "electron_density_of_states_mass_mₑ": 6.1, "effective_density_of_conduction_states_at_300_K_per_cm3": 3.8e+20, "conduction_bottom_at": "Γ", "distance_to_the_next_conduction_band_eV": 0.01, "hole_mass_mₑ": 9.3, "hole_masses_by_direction_mₑ": {"at 4° from [101]": 3.5, "at 10° from the normal to the ac plane": 29, "at 13° from [10−1]": "over 50"}, "hole_density_of_states_mass_mₑ": 9.4, "effective_density_of_valence_states_at_300_K_per_cm3": 7.3e+20, "valence_top_at": "zone-boundary point k = (0, 0.5, −0.5)", "distance_to_the_next_valence_band_eV": 0.03}, "ground_state": {"method": "r²SCAN+rVV10", "program": "dft", "energy_above_hull_meV_per_atom": 179, "magnetic_order": "none"}, "notes_on_the_results": {"notes": ["Electrons, whose edge lies at Γ: 2.48 mₑ at 23° from a, 6.87 at 5° from c and 74 at 4° from the normal to the ac plane, with a harmonic mean of 5.33. Their density-of-states mass, with all bands and valleys, is 6.12 mₑ. At the edge's own wavevector, the next band lies 0.22 eV higher. Among the states within 0.1 eV of the edge, that vertical distance falls to about 0.01 eV.", "Holes, whose edge lies at the zone-boundary point k = (0, 0.5, −0.5): 3.55 mₑ at 4° from [101], 29.2 at 10° from the normal to the ac plane and 150 at 13° from [10−1], with a harmonic mean of 9.31. Their density-of-states mass, with all bands and valleys, is 9.44 mₑ. At the edge's own wavevector, the next band lies 0.24 eV lower. Among the states within 0.1 eV of the edge, that vertical distance falls to about 0.03 eV.", "HSE06 puts the valence top at zone-boundary point k = (0.5, −0.5, 0), so the holes' masses may differ from these.", "The remaining notes are on the crystal's structure and ground state.", "Its volume ends 6% smaller than in the measured structure from which it began. The calculation leaves out thermal and zero-point expansion."], "on_the_method": {"known_error": "We have no test on crystals of molecules or on bands as narrow as its electrons' and holes', whose masses depend strongly on the functional, and whose real carriers often hop as small polarons."}}, "run_times": {"this_property": ["r²SCAN+rVV10 single point with band energies, 6 runs (74 atoms, 18 k-points): from 15 s (bands at 1 k-point) to 1.9 min (bands at 320 k-points) on 16 vCPUs (Intel Xeon), summing to 6.8 min.", "BoltzTraP2, band interpolation and Boltzmann transport (74 atoms, 4 bands, 398 irreducible k-points): 4 s on 4 vCPUs (AMD EPYC).", "Together these used 1.8 vCPU-hours."]}}